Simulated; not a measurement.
{"title": "The resistivity that dilute In adds to Cu", "method": "Plane-wave PAW DFT in our DFT code, at 570 eV with a Fermi–Dirac smearing of 0.1 eV. In a small cell of 64 sites, r²SCAN relaxed each defect from one or more shaken starts with no symmetry, and the lowest end was searched for lower electronic and magnetic states in each functional but LAK, which is run without spin, and only where r²SCAN finds no moment. A moment that gains under 0.01 eV is dropped. That form, and up to two within 0.2 eV of it, were then relaxed with their symmetry held in a large cell of 216 sites at the crystal's own lattice, which chose between them. The resistivity is that of a lone defect in the infinite metal, to all orders in the large cell's self-consistent potential (on 4×4×4 k-points), and is averaged over its equivalent sites and orientations. One at.% is one defect for each 100 of the crystal's atoms. PBEsol, RPBE and LAK take the same structure, scaled to their own volume of the crystal. It's the cold, dilute limit, with no phonons, clusters or Kondo effect, and with no spin–orbit coupling unless that is named.", "our tests": "In our r²SCAN tests on about ten symmetric defects in six good metals, a denser mesh or a smearing of 0.04 eV changed the resistivity by at most 2%, and a cell of half the size by at most 4% (or 5% for one very weak scatterer). On 28 impurities' places, about twice as many fresh starts of the same kinds found nothing lower by more than about 0.01 eV, but other kinds of start often did. The functionals' spread is no bound on the error. Where H, B, C, N, O, F, P, S, Cl or Ar stands for a host atom, it was also searched from farther off that site. That found a lower form or pair at about one site in five, as their records say. Other guests had that search only in a few roomy hosts. About 600 of the searched sites also had a wider search in VASP, which led to a still lower form or pair at about 4% of them, so some of the rest probably have one too.", "lab check": "This method passed its lab check on elemental metals. The main method differed from the measured residual resistivities of 67 solutes and vacancies, in 12 elemental metals, by 30% on average, where our limit for passing is 35%. The 6 vacancies were off by a factor of 1.6 on average (5 too high), and the 12 solutes in cobalt by a factor of 1.6 on average (11 too low). The worst was a magnetic solute, too low by a factor of 4.9 in r²SCAN, but within a quarter in three other functionals. The main method differed from 6 less certain values, among them Ru's only two, by a factor of 2.3 on average. We found no measurement for Rh, Ir or a compound.", "host": {"formula": "Cu", "structure": "fcc", "space group": "Fm-3m (225)", "a, b and c in r²SCAN, Å": [3.576, 3.576, 3.576]}, "defects": [{"defect": "In on the Cu site", "the added resistivity in the dilute limit, in µΩ·cm per at.%, as a mean over directions": {"r²SCAN": 0.842, "PBEsol": 0.799, "RPBE": 0.837, "LAK": 0.925}, "the methods' range, as % of their mean": 15, "that resistivity from the small cell, in r²SCAN": {"relaxed": 0.85, "with the host's atoms left on their sites": 0.956}, "the relaxed defect, in r²SCAN": {"nearest atoms' distances from it, Å (and those of their sites in the perfect crystal)": ["12 Cu at 2.62 (2.53)"], "largest move of a host atom, Å": 0.09, "swelling of the crystal at a fixed number of sites, Å³, from the stress": 10.1, "Bader charge, e": 0.41}, "search": {"starts": 1}}], "series": ["The resistivity of In in place of an atom in conductors for wiring", "The resistivity of foreign atoms on the Cu site of Cu"], "structures, in r²SCAN": {"crystal": {"primitive vectors, Å": [[0.0, 1.7879, 1.7879], [1.7879, 0.0, 1.7879], [1.7879, 1.7879, 0.0]], "atoms, Å": ["Cu 0 0 0"], "supercell, in primitive vectors": [[6, 0, 0], [0, 6, 0], [0, 0, 6]]}, "In on the Cu site": {"place in the crystal, Å": [0.0, 0.0, 0.0], "nearest atoms, from there": ["In 0 0 0", "Cu 1.85 1.85 0", "Cu -1.85 -1.85 0", "Cu 1.85 0 1.85", "Cu 0 -1.85 1.85", "Cu -1.85 0 -1.85", "Cu 0 1.85 -1.85", "Cu 0 1.85 1.85", "Cu -1.85 0 1.85", "Cu -1.85 1.85 0", "Cu 0 -1.85 -1.85", "Cu 1.85 0 -1.85", "Cu 1.85 -1.85 0", "Cu 0 0 3.581", "Cu 0 3.581 0", "Cu -3.581 0 0", "Cu 3.581 0 0", "Cu 0 -3.581 0", "Cu 0 0 -3.581"]}}, "run_times": ["r²SCAN relaxation of the perfect crystal in our DFT code (1 atoms): 4 s on 8 vCPUs (AMD EPYC).", "r²SCAN relaxations from several starts, without symmetry, in our DFT code (64 atoms): 560 s on 16 vCPUs (AMD EPYC).", "r²SCAN search for lower electronic states in our DFT code (64 atoms): 371 s on 16 vCPUs (AMD EPYC).", "PBEsol stresses of the perfect crystal, for its volume, in our DFT code (1 atoms): 5 s on 8 vCPUs (AMD EPYC).", "PBEsol search for lower electronic states in our DFT code (64 atoms): 125 s on 16 vCPUs (AMD EPYC).", "RPBE stresses of the perfect crystal, for its volume, in our DFT code (1 atoms): 6 s on 8 vCPUs (AMD EPYC).", "RPBE search for lower electronic states in our DFT code (64 atoms): 132 s on 16 vCPUs (AMD EPYC).", "r²SCAN relaxation in our DFT code (216 atoms): 107 s on 16 vCPUs (AMD EPYC).", "r²SCAN residual resistivity in our DFT code, 3 runs (64 to 216 atoms): 36 to 314 s each on 16 vCPUs (AMD EPYC).", "PBEsol residual resistivity in our DFT code (216 atoms): 300 s on 16 vCPUs (AMD EPYC).", "RPBE residual resistivity in our DFT code (216 atoms): 365 s on 16 vCPUs (AMD EPYC).", "LAK stresses of the perfect crystal, for its volume, in our DFT code (1 atoms): 6 s on 8 vCPUs (AMD EPYC).", "LAK residual resistivity in our DFT code (216 atoms): 315 s on 16 vCPUs (AMD EPYC).", "r²SCAN single point on the perfect supercell in our DFT code, 2 runs (64 to 216 atoms): 12 to 35 s each on 16 vCPUs (AMD EPYC).", "PBEsol single point on the perfect supercell in our DFT code (216 atoms): 30 s on 16 vCPUs (AMD EPYC).", "RPBE single point on the perfect supercell in our DFT code (216 atoms): 32 s on 16 vCPUs (AMD EPYC).", "r²SCAN stresses of the perfect crystal, for its volume, in our DFT code (1 atoms): 7 s on 8 vCPUs (AMD EPYC)."]}